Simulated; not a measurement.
{"formula": "PbMnF4", "space_group": "C2/c", "property": "magnetic ground state among collinear orders", "method": {"name": "r²SCAN+U (U = 1.7 eV on Mn)", "program": "dft", "known_error": "On oxides and halides with a U in our tests, it told rightly whether a magnet has a net moment or is an antiferromagnet in 158 of 184, missed measured ordered moments by 0.3 μB on average, and gave an order to 10 of 11 that really have none. Its competing phases and elements may have used any of our builds. Put on one zero, their energies agreed within 0.13 meV per atom in nine of ten, but about one magnetic run in fifty ended in another state."}, "notes": ["The moments are spins alone, and a site's is that within a sphere whose radius is about 0.4 of its atom's shortest bond.", "The values with spin–orbit coupling rest on a further run, with no atom moved and the spins started along c. All the others leave it out.", "In our tests on five chlorides and bromides, the gap in r²SCAN with a U was up to 1.5 eV too narrow. We have tested no fluoride, whose gap may be several eV too narrow.", "With spin–orbit coupling a gap in r²SCAN+U is usually too narrow, so it needn't be nearer the real one than the gap without."], "caution": "Some of these results are doubtful; see the notes after them.", "values": {"magnetic_order": "antiferromagnetic", "kind_of_order_is_decided_in_this_method": true, "net_moment_μB_per_formula_unit": 0.0, "site_moments_μB": {"Mn": [4.24, -4.24]}, "with_spin_orbit": {"sizes_of_spin_moments_μB": {"Mn": 4.24}}, "without_it_on_the_same_k_points": {"sizes_of_spin_moments_μB": {"Mn": 4.24}}, "list_of_orders": [{"order": "the ground state's order (spins opposed in all of the Mn–Mn pairs at 3.87 Å, none at 5.30 Å and none at 5.90 Å)", "energy_meV_per_magnetic_atom": -7.3}, {"order": "spins opposed in all of the Mn–Mn pairs at 3.87 Å, none at 5.30 Å and all at 5.90 Å", "energy_meV_per_magnetic_atom": -6.7}, {"order": "spins opposed in half of the Mn–Mn pairs at 3.87 Å, none at 5.30 Å and half at 5.90 Å", "energy_meV_per_magnetic_atom": -3.9}, {"order": "spins opposed in half of the Mn–Mn pairs at 3.87 Å, all at 5.30 Å and none at 5.90 Å", "energy_meV_per_magnetic_atom": -3.8}, {"order": "parallel spins", "energy_meV_per_magnetic_atom": 0}]}, "structure": {"cell": {"a": 12.533, "b": 5.302, "c": 5.629, "beta": 110.56}, "sites": [["Pb", "4e", 0, 0.2336, 0.25], ["Mn", "4c", 0.25, 0.25, 0], ["F", "8f", 0.0962, 0.418, 0.9784], ["F", "8f", 0.1746, 0.0543, 0.6499]], "relaxed_in": "r²SCAN+U (U = 1.7 eV on Mn)", "starting_structure": "a calculated one from the Alexandria database"}, "ground_state": {"method": "r²SCAN+U", "program": "dft", "energy_above_hull_meV_per_atom": 7}, "notes_on_the_results": {"notes": ["By their coarse meshes of k-points, the list's energies can be several meV off.", "Spins are opposed in all of the Mn–Mn pairs at 3.87 Å and in none at 5.30 Å. The spins form alternating (1 0 −1) layers, 2.8 Å apart.", "This is the lowest state found from nine collinear starts. The list's distances and energies, per Mn, are from rougher runs with fewer k-points, on the structure relaxed from parallel spins. With the full k-points, and relaxed only where that promised a gain, this state lies 7.3 meV per Mn below parallel spins. Relaxing this order promised next to no gain, so its structure is the one to which the parallel start relaxed. The list leaves out further states, from −3.7 up."]}}